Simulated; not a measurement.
{"material": "amorphous Pr₀.₆La₀.₄O₁.₀₉N₀.₂₇ on 4H-SiC", "family": "amorphous insulators on GaN and silicon carbide", "design": {"channel": "4H-SiC", "host": "Pr", "guest": "La", "share": 0.4, "nitrogen": 0.2}, "what": "one periodic stack of amorphous Pr₀.₆La₀.₄O₁.₀₉N₀.₂₇ and 4H-SiC(0001), with two interfaces", "formula": "La15Pr22C120H24N13O48Si120", "method": "Quenched from the melt with the learned potential PET-MAD, and partly relaxed in r²SCAN (our DFT code) with the channel's inner planes held. The barriers use this stack's line-up, HSE06 edges for the channel, and dielectric-dependent PBE0 edges for the vibrating glass. The channel is two mirrored halves, whose backs are capped with hydrogen and face each other across a gap.", "check_against_measurements": {"summary": "Barriers for holes were compared with 18 photoemission values from three groups, mostly of simple oxides on GaN. A change of insulator within one group's values was 0.63 eV off, against 1.03 eV for predicting no change, but among the metal oxides alone it was hardly better than predicting no change. Barriers for electrons failed the same check (1.6 eV off, no better than no change), and oxynitrides, the interface's own dipole and the other properties are unchecked.", "properties": {"barrier for holes": {"bar": "missed, with an error in a change of 0.63 eV, where 0.5 was allowed and predicting no change gives 1.03", "least_change_taken_as_resolved": "0.65 eV"}}, "failed": {"barrier for electrons": "an error in a change of 1.63 eV, against a bar of 0.50 and 1.60 for predicting no change"}}, "known_limit": "Against 12 measured cases on GaN and SiC, ten of this method's conduction edges were within about 0.8 eV, as often high as low. MgO's was about 3 eV too low, and that of an oxide of Al and Ti 1.5 eV too high. So a change in the barrier for electrons between insulators was no better than predicting none. Where our DFT code holds a lanthanide's 4f shell in the core, it uses pslibrary's PAW files with an added f projector. That projector was set by agreement with VASP, so a repeat in VASP isn't wholly independent.", "caveats": ["The learned potential treated Pr as La. DFT has Pr with its 4f shell in the core, so the edges leave out any 4f levels.", "By our own rule, a cell is partly crystallised if its cations' strongest Bragg peak is over half a perfect crystal's. Glassy ones have 0.15 to 0.4 of it, and some lie between.", "The hybrid's gaps of these glasses can miss those of real films by about 2 eV either way. Silica's is 9.9 eV against a measured 8.9 (Afanas'ev and Stesmans, 2000), and MgO's barriers on GaN are 2.3 eV for holes and 0.1 for electrons, against a measured 1.2 and 2.8 (Supardan and colleagues, 2019)."], "quench_ps": 14.1, "partly_crystallised": false, "strongest_bragg_peak_of_the_cations": 0.268, "barriers_ev": {"electrons": 0.465, "holes": -0.284}, "r2scan_gap_at_one_k_point_ev": 0.165, "largest_force_left_ev_angstrom": 0.23, "structure_from_learned_potential": {"lattice_angstrom": [[9.228, 5.328, 0.0], [-9.228, 5.328, 0.0], [0.0, 0.0, 48.712]], "sites_fractional": [["Si", 0.0081, 0.5014, 0.5628], ["Si", 0.1657, 0.8357, 0.5586], ["Si", 0.9984, 0.9987, 0.5635], ["Si", 0.1636, 0.3307, 0.5619], ["Si", 0.3354, 0.6689, 0.5586], ["Si", 0.3319, 0.1695, 0.5638], ["Si", 0.5011, 0.5081, 0.5665], ["Si", 0.6681, 0.841, 0.562], ["Si", 0.4899, 0.9935, 0.5624], ["Si", 0.6656, 0.3293, 0.5667], ["Si", 0.8353, 0.6649, 0.564], ["Si", 0.8359, 0.1669, 0.5631], ["C", 0.1688, 0.6701, 0.5484], ["C", 0.3316, 0.0039, 0.5486], ["C", 0.1651, 0.1654, 0.5497], ["C", 0.3323, 0.499, 0.5498], ["C", 0.4998, 0.8343, 0.5482], ["C", 0.5012, 0.3379, 0.5519], ["C", 0.6683, 0.6698, 0.5509], ["C", 0.8359, 0.0022, 0.549], ["C", 0.6633, 0.1621, 0.5511], ["C", 0.8354, 0.4975, 0.5512], ["C", 0.9974, 0.8325, 0.5493], ["C", 0.0002, 0.3336, 0.549], ["Si", 0.1667, 0.6671, 0.5099], ["Si", 0.3333, 0.0014, 0.5103], ["Si", 0.1663, 0.1663, 0.5111], ["Si", 0.3337, 0.4996, 0.5109], ["Si", 0.5004, 0.8338, 0.5101], ["Si", 0.5007, 0.3348, 0.5124], ["Si", 0.6668, 0.6665, 0.5118], ["Si", 0.8341, 0.0006, 0.5109], ["Si", 0.6661, 0.1663, 0.5119], ["Si", 0.8329, 0.4988, 0.512], ["Si", 0.9991, 0.8331, 0.5107], ["Si", 0.9994, 0.3329, 0.5108], ["C", 0.1667, 0.5, 0.4981], ["C", 0.3333, 0.8333, 0.4981], ["C", 0.1667, 1.0, 0.4981], ["C", 0.3333, 0.3333, 0.4981], ["C", 0.5, 0.6667, 0.4981], ["C", 0.5, 0.1667, 0.4981], ["C", 0.6667, 0.5, 0.4981], ["C", 0.8333, 0.8333, 0.4981], ["C", 0.6667, 1.0, 0.4981], ["C", 0.8333, 0.3333, 0.4981], ["C", 0.0, 0.6667, 0.4981], ["C", 0.0, 0.1667, 0.4981], ["Si", 0.1667, 0.5, 0.4592], ["Si", 0.3333, 0.8333, 0.4592], ["Si", 0.1667, 1.0, 0.4592], ["Si", 0.3333, 0.3333, 0.4592], ["Si", 0.5, 0.6667, 0.4592], ["Si", 0.5, 0.1667, 0.4592], ["Si", 0.6667, 0.5, 0.4592], ["Si", 0.8333, 0.8333, 0.4592], ["Si", 0.6667, 1.0, 0.4592], ["Si", 0.8333, 0.3333, 0.4592], ["Si", 0.0, 0.6667, 0.4592], ["Si", 0.0, 0.1667, 0.4592], ["C", 0.1667, 0.6667, 0.4462], ["C", 0.3333, 0.0, 0.4462], ["C", 0.1667, 0.1667, 0.4462], ["C", 0.3333, 0.5, 0.4462], ["C", 0.5, 0.8333, 0.4462], ["C", 0.5, 0.3333, 0.4462], ["C", 0.6667, 0.6667, 0.4462], ["C", 0.8333, 0.0, 0.4462], ["C", 0.6667, 0.1667, 0.4462], ["C", 0.8333, 0.5, 0.4462], ["C", 0.0, 0.8333, 0.4462], ["C", 0.0, 0.3333, 0.4462], ["Si", 0.1667, 0.6667, 0.4075], ["Si", 0.3333, 0.0, 0.4075], ["Si", 0.1667, 0.1667, 0.4075], ["Si", 0.3333, 0.5, 0.4075], ["Si", 0.5, 0.8333, 0.4075], ["Si", 0.5, 0.3333, 0.4075], ["Si", 0.6667, 0.6667, 0.4075], ["Si", 0.8333, 0.0, 0.4075], ["Si", 0.6667, 0.1667, 0.4075], ["Si", 0.8333, 0.5, 0.4075], ["Si", 0.0, 0.8333, 0.4075], ["Si", 0.0, 0.3333, 0.4075], ["C", 1.0, 0.5, 0.3947], ["C", 0.1667, 0.8333, 0.3947], ["C", 0.0, 0.0, 0.3947], ["C", 0.1667, 0.3333, 0.3947], ["C", 0.3333, 0.6667, 0.3947], ["C", 0.3333, 0.1667, 0.3947], ["C", 0.5, 0.5, 0.3947], ["C", 0.6667, 0.8333, 0.3947], ["C", 0.5, 1.0, 0.3947], ["C", 0.6667, 0.3333, 0.3947], ["C", 0.8333, 0.6667, 0.3947], ["C", 0.8333, 0.1667, 0.3947], ["Si", 1.0, 0.5, 0.3558], ["Si", 0.1667, 0.8333, 0.3558], ["Si", 0.0, 0.0, 0.3558], ["Si", 0.1667, 0.3333, 0.3558], ["Si", 0.3333, 0.6667, 0.3558], ["Si", 0.3333, 0.1667, 0.3558], ["Si", 0.5, 0.5, 0.3558], ["Si", 0.6667, 0.8333, 0.3558], ["Si", 0.5, 1.0, 0.3558], ["Si", 0.6667, 0.3333, 0.3558], ["Si", 0.8333, 0.6667, 0.3558], ["Si", 0.8333, 0.1667, 0.3558], ["C", 0.1667, 0.6667, 0.3429], ["C", 0.3333, 0.0, 0.3429], ["C", 0.1667, 0.1667, 0.3429], ["C", 0.3333, 0.5, 0.3429], ["C", 0.5, 0.8333, 0.3429], ["C", 0.5, 0.3333, 0.3429], ["C", 0.6667, 0.6667, 0.3429], ["C", 0.8333, 0.0, 0.3429], ["C", 0.6667, 0.1667, 0.3429], ["C", 0.8333, 0.5, 0.3429], ["C", 0.0, 0.8333, 0.3429], ["C", 0.0, 0.3333, 0.3429], ["H", 0.1667, 0.6667, 0.3209], ["H", 0.3333, 0.0, 0.3209], ["H", 0.1667, 0.1667, 0.3209], ["H", 0.3333, 0.5, 0.3209], ["H", 0.5, 0.8333, 0.3209], ["H", 0.5, 0.3333, 0.3209], ["H", 0.6667, 0.6667, 0.3209], ["H", 0.8333, 0.0, 0.3209], ["H", 0.6667, 0.1667, 0.3209], ["H", 0.8333, 0.5, 0.3209], ["H", 0.0, 0.8333, 0.3209], ["H", 0.0, 0.3333, 0.3209], ["Si", 0.9971, 0.5043, 0.9964], ["Si", 0.1756, 0.8404, 0.0009], ["Si", 0.0063, 0.0029, 0.9987], ["Si", 0.169, 0.3369, 0.9973], ["Si", 0.3292, 0.6707, 0.0007], ["Si", 0.3381, 0.1688, 0.0007], ["Si", 0.5013, 0.5015, 0.9992], ["Si", 0.6595, 0.8292, 0.0003], ["Si", 0.5007, 0.9989, 0.0052], ["Si", 0.665, 0.3291, 0.9988], ["Si", 0.8363, 0.6733, 0.9983], ["Si", 0.8311, 0.1609, 0.9979], ["C", 0.1626, 0.667, 0.0131], ["C", 0.3361, 0.0045, 0.0152], ["C", 0.1698, 0.1709, 0.012], ["C", 0.3336, 0.5023, 0.0118], ["C", 0.4977, 0.8309, 0.0148], ["C", 0.5027, 0.3357, 0.0128], ["C", 0.6675, 0.6671, 0.0126], ["C", 0.8335, 0.9972, 0.0117], ["C", 0.6711, 0.168, 0.0132], ["C", 0.8305, 0.5011, 0.0111], ["C", 0.004, 0.8363, 0.0123], ["C", 0.999, 0.3336, 0.0101], ["Si", 0.1651, 0.666, 0.0515], ["Si", 0.3338, 0.0006, 0.0529], ["Si", 0.167, 0.1677, 0.0512], ["Si", 0.333, 0.4999, 0.0511], ["Si", 0.4996, 0.8329, 0.0527], ["Si", 0.5009, 0.3342, 0.0515], ["Si", 0.667, 0.6664, 0.0514], ["Si", 0.8337, 0.9998, 0.051], ["Si", 0.6678, 0.1672, 0.0519], ["Si", 0.8329, 0.5003, 0.0506], ["Si", 0.0003, 0.8336, 0.0513], ["Si", 0.9998, 0.3336, 0.0502], ["C", 0.1667, 0.5, 0.0645], ["C", 0.3333, 0.8333, 0.0645], ["C", 0.1667, 1.0, 0.0645], ["C", 0.3333, 0.3333, 0.0645], ["C", 0.5, 0.6667, 0.0645], ["C", 0.5, 0.1667, 0.0645], ["C", 0.6667, 0.5, 0.0645], ["C", 0.8333, 0.8333, 0.0645], ["C", 0.6667, 1.0, 0.0645], ["C", 0.8333, 0.3333, 0.0645], ["C", 0.0, 0.6667, 0.0645], ["C", 0.0, 0.1667, 0.0645], ["Si", 0.1667, 0.5, 0.1034], ["Si", 0.3333, 0.8333, 0.1034], ["Si", 0.1667, 1.0, 0.1034], ["Si", 0.3333, 0.3333, 0.1034], ["Si", 0.5, 0.6667, 0.1034], ["Si", 0.5, 0.1667, 0.1034], ["Si", 0.6667, 0.5, 0.1034], ["Si", 0.8333, 0.8333, 0.1034], ["Si", 0.6667, 1.0, 0.1034], ["Si", 0.8333, 0.3333, 0.1034], ["Si", 0.0, 0.6667, 0.1034], ["Si", 0.0, 0.1667, 0.1034], ["C", 0.1667, 0.6667, 0.1163], ["C", 0.3333, 0.0, 0.1163], ["C", 0.1667, 0.1667, 0.1163], ["C", 0.3333, 0.5, 0.1163], ["C", 0.5, 0.8333, 0.1163], ["C", 0.5, 0.3333, 0.1163], ["C", 0.6667, 0.6667, 0.1163], ["C", 0.8333, 0.0, 0.1163], ["C", 0.6667, 0.1667, 0.1163], ["C", 0.8333, 0.5, 0.1163], ["C", 0.0, 0.8333, 0.1163], ["C", 0.0, 0.3333, 0.1163], ["Si", 0.1667, 0.6667, 0.1551], ["Si", 0.3333, 0.0, 0.1551], ["Si", 0.1667, 0.1667, 0.1551], ["Si", 0.3333, 0.5, 0.1551], ["Si", 0.5, 0.8333, 0.1551], ["Si", 0.5, 0.3333, 0.1551], ["Si", 0.6667, 0.6667, 0.1551], ["Si", 0.8333, 0.0, 0.1551], ["Si", 0.6667, 0.1667, 0.1551], ["Si", 0.8333, 0.5, 0.1551], ["Si", 0.0, 0.8333, 0.1551], ["Si", 0.0, 0.3333, 0.1551], ["C", 1.0, 0.5, 0.1679], ["C", 0.1667, 0.8333, 0.1679], ["C", 0.0, 0.0, 0.1679], ["C", 0.1667, 0.3333, 0.1679], ["C", 0.3333, 0.6667, 0.1679], ["C", 0.3333, 0.1667, 0.1679], ["C", 0.5, 0.5, 0.1679], ["C", 0.6667, 0.8333, 0.1679], ["C", 0.5, 1.0, 0.1679], ["C", 0.6667, 0.3333, 0.1679], ["C", 0.8333, 0.6667, 0.1679], ["C", 0.8333, 0.1667, 0.1679], ["Si", 1.0, 0.5, 0.2068], ["Si", 0.1667, 0.8333, 0.2068], ["Si", 0.0, 0.0, 0.2068], ["Si", 0.1667, 0.3333, 0.2068], ["Si", 0.3333, 0.6667, 0.2068], ["Si", 0.3333, 0.1667, 0.2068], ["Si", 0.5, 0.5, 0.2068], ["Si", 0.6667, 0.8333, 0.2068], ["Si", 0.5, 1.0, 0.2068], ["Si", 0.6667, 0.3333, 0.2068], ["Si", 0.8333, 0.6667, 0.2068], ["Si", 0.8333, 0.1667, 0.2068], ["C", 0.1667, 0.6667, 0.2197], ["C", 0.3333, 0.0, 0.2197], ["C", 0.1667, 0.1667, 0.2197], ["C", 0.3333, 0.5, 0.2197], ["C", 0.5, 0.8333, 0.2197], ["C", 0.5, 0.3333, 0.2197], ["C", 0.6667, 0.6667, 0.2197], ["C", 0.8333, 0.0, 0.2197], ["C", 0.6667, 0.1667, 0.2197], ["C", 0.8333, 0.5, 0.2197], ["C", 0.0, 0.8333, 0.2197], ["C", 0.0, 0.3333, 0.2197], ["H", 0.1667, 0.6667, 0.2417], ["H", 0.3333, 0.0, 0.2417], ["H", 0.1667, 0.1667, 0.2417], ["H", 0.3333, 0.5, 0.2417], ["H", 0.5, 0.8333, 0.2417], ["H", 0.5, 0.3333, 0.2417], ["H", 0.6667, 0.6667, 0.2417], ["H", 0.8333, 0.0, 0.2417], ["H", 0.6667, 0.1667, 0.2417], ["H", 0.8333, 0.5, 0.2417], ["H", 0.0, 0.8333, 0.2417], ["H", 0.0, 0.3333, 0.2417], ["O", 0.8516, 0.1696, 0.5961], ["O", 0.264, 0.3463, 0.6474], ["Pr", 0.474, 0.6494, 0.7565], ["La", 0.9939, 0.5613, 0.8695], ["O", 0.9324, 0.5412, 0.7023], ["O", 0.0194, 0.0091, 0.9652], ["La", 0.6775, 0.6805, 0.8687], ["O", 0.0761, 0.9856, 0.6532], ["O", 0.6631, 0.866, 0.5945], ["O", 0.6306, 0.8165, 0.9675], ["O", 0.7811, 0.7239, 0.7151], ["O", 0.4879, 0.7249, 0.8554], ["O", 0.8721, 0.2646, 0.6519], ["O", 0.5127, 0.89, 0.9187], ["Pr", 0.467, 0.0381, 0.946], ["Pr", 0.0698, 0.9554, 0.8727], ["Pr", 0.2227, 0.1824, 0.9323], ["Pr", 0.9408, 0.7288, 0.679], ["O", 0.2705, 0.4158, 0.7816], ["O", 0.6973, 0.8352, 0.773], ["O", 0.55, 0.4749, 0.7583], ["La", 0.7049, 0.7333, 0.6261], ["Pr", 0.9522, 0.8812, 0.7941], ["O", 0.0811, 0.9182, 0.7109], ["Pr", 0.6423, 0.0709, 0.6251], ["O", 0.8148, 0.1403, 0.9641], ["Pr", 0.9181, 0.3063, 0.701], ["O", 0.052, 0.5173, 0.595], ["N", 0.4925, 0.5316, 0.6014], ["La", 0.8799, 0.9655, 0.7268], ["La", 0.8814, 0.4784, 0.6285], ["O", 0.2132, 0.871, 0.9683], ["N", 0.99, 0.5145, 0.9614], ["La", 0.9729, 0.3304, 0.935], ["N", 0.517, 0.2173, 0.7884], ["La", 0.12, 0.6656, 0.8025], ["O", 0.0923, 0.7009, 0.646], ["O", 0.8468, 0.6698, 0.597], ["La", 0.6744, 0.4921, 0.9368], ["O", 0.2774, 0.9837, 0.9098], ["La", 0.4972, 0.2796, 0.8675], ["N", 0.8965, 0.6427, 0.7832], ["Pr", 0.0017, 0.2867, 0.782], ["Pr", 0.6329, 0.125, 0.7585], ["N", 0.0115, 0.0812, 0.9049], ["O", 0.8697, 0.3346, 0.894], ["La", 0.0265, 0.1601, 0.6308], ["O", 0.6488, 0.6887, 0.9154], ["Pr", 0.7852, 0.5334, 0.7403], ["Pr", 0.2275, 0.8643, 0.7386], ["O", 0.7738, 0.1238, 0.8027], ["O", 0.8405, 0.6914, 0.9645], ["La", 0.4897, 0.3248, 0.6305], ["Pr", 0.2366, 0.1291, 0.6886], ["O", 0.4687, 0.3493, 0.9092], ["N", 0.1967, 0.929, 0.7825], ["O", 0.0245, 0.0867, 0.7661], ["O", 0.5045, 0.5027, 0.9655], ["O", 0.595, 0.8617, 0.6527], ["O", 0.3263, 0.6916, 0.9679], ["Pr", 0.3407, 0.2309, 0.7626], ["O", 0.4047, 0.7897, 0.7271], ["O", 0.7205, 0.5503, 0.6497], ["Pr", 0.6698, 0.4524, 0.8054], ["O", 0.352, 0.1616, 0.9676], ["N", 0.6651, 0.3178, 0.6013], ["O", 0.1635, 0.3308, 0.5952], ["N", 0.165, 0.7875, 0.8441], ["O", 0.3219, 0.1579, 0.5969], ["O", 0.3937, 0.7191, 0.7975], ["Pr", 0.0743, 0.7256, 0.9352], ["O", 0.8343, 0.8715, 0.8383], ["Pr", 0.3576, 0.0245, 0.8187], ["O", 0.2704, 0.1346, 0.8485], ["La", 0.8184, 0.9225, 0.9364], ["O", 0.1856, 0.6313, 0.9033], ["Pr", 0.429, 0.6436, 0.9347], ["O", 0.7447, 0.3908, 0.8471], ["O", 0.1752, 0.3395, 0.9631], ["O", 0.7196, 0.0662, 0.7126], ["La", 0.5056, 0.9437, 0.6895], ["Pr", 0.6257, 0.8833, 0.8165], ["O", 0.9964, 0.9913, 0.5966], ["Pr", 0.3198, 0.5034, 0.8275], ["N", 0.392, 0.0988, 0.726], ["La", 0.2894, 0.5321, 0.6213], ["N", 0.8467, 0.3235, 0.7494], ["O", 0.9144, 0.7057, 0.8927], ["O", 0.0496, 0.1804, 0.7025], ["N", 0.4259, 0.078, 0.6529], ["N", 0.0502, 0.4267, 0.8275], ["La", 0.376, 0.8441, 0.8788], ["O", 0.4502, 0.9608, 0.5948], ["Pr", 0.225, 0.9264, 0.624], ["Pr", 0.8147, 0.2197, 0.8503], ["O", 0.5533, 0.0429, 0.8495], ["O", 0.6502, 0.3029, 0.9652], ["N", 0.5257, 0.478, 0.8407]]}, "structure_after_r2scan": {"lattice_angstrom": [[9.228, 5.328, 0.0], [-9.228, 5.328, 0.0], [0.0, 0.0, 48.712]], "sites_fractional": [["Si", 0.0056, 0.4992, 0.563], ["Si", 0.1652, 0.8362, 0.5545], ["Si", 0.9968, 0.9995, 0.5642], ["Si", 0.1593, 0.327, 0.5627], ["Si", 0.3347, 0.6676, 0.5543], ["Si", 0.3307, 0.1701, 0.5642], ["Si", 0.5016, 0.5076, 0.5672], ["Si", 0.6677, 0.84, 0.5625], ["Si", 0.487, 0.9909, 0.563], ["Si", 0.665, 0.3283, 0.5675], ["Si", 0.8338, 0.6627, 0.5643], ["Si", 0.8341, 0.1656, 0.5638], ["C", 0.1674, 0.6691, 0.5483], ["C", 0.3312, 0.004, 0.5488], ["C", 0.164, 0.1647, 0.55], ["C", 0.3303, 0.4975, 0.5506], ["C", 0.4993, 0.8336, 0.5483], ["C", 0.5005, 0.3373, 0.5523], ["C", 0.6679, 0.6694, 0.5513], ["C", 0.8345, 0.0014, 0.5493], ["C", 0.6611, 0.1602, 0.5517], ["C", 0.8345, 0.4967, 0.5514], ["C", 0.9966, 0.8321, 0.5498], ["C", 0.9983, 0.3323, 0.5493], ["Si", 0.1659, 0.6664, 0.509], ["Si", 0.3337, 0.0022, 0.51], ["Si", 0.1656, 0.1662, 0.5115], ["Si", 0.3334, 0.4987, 0.5106], ["Si", 0.5012, 0.8342, 0.5097], ["Si", 0.5009, 0.3351, 0.5128], ["Si", 0.667, 0.6661, 0.5121], ["Si", 0.8342, 0.0007, 0.5112], ["Si", 0.6656, 0.1657, 0.5123], ["Si", 0.8321, 0.4977, 0.5122], ["Si", 0.9987, 0.8335, 0.5104], ["Si", 0.9982, 0.3319, 0.5111], ["C", 0.1667, 0.5, 0.4981], ["C", 0.3333, 0.8333, 0.4981], ["C", 0.1667, 1.0, 0.4981], ["C", 0.3333, 0.3333, 0.4981], ["C", 0.5, 0.6667, 0.4981], ["C", 0.5, 0.1667, 0.4981], ["C", 0.6667, 0.5, 0.4981], ["C", 0.8333, 0.8333, 0.4981], ["C", 0.6667, 1.0, 0.4981], ["C", 0.8333, 0.3333, 0.4981], ["C", 0.0, 0.6667, 0.4981], ["C", 0.0, 0.1667, 0.4981], ["Si", 0.1667, 0.5, 0.4592], ["Si", 0.3333, 0.8333, 0.4592], ["Si", 0.1667, 1.0, 0.4592], ["Si", 0.3333, 0.3333, 0.4592], ["Si", 0.5, 0.6667, 0.4592], ["Si", 0.5, 0.1667, 0.4592], ["Si", 0.6667, 0.5, 0.4592], ["Si", 0.8333, 0.8333, 0.4592], ["Si", 0.6667, 1.0, 0.4592], ["Si", 0.8333, 0.3333, 0.4592], ["Si", 0.0, 0.6667, 0.4592], ["Si", 0.0, 0.1667, 0.4592], ["C", 0.1667, 0.6667, 0.4462], ["C", 0.3333, 0.0, 0.4462], ["C", 0.1667, 0.1667, 0.4462], ["C", 0.3333, 0.5, 0.4462], ["C", 0.5, 0.8333, 0.4462], ["C", 0.5, 0.3333, 0.4462], ["C", 0.6667, 0.6667, 0.4462], ["C", 0.8333, 0.0, 0.4462], ["C", 0.6667, 0.1667, 0.4462], ["C", 0.8333, 0.5, 0.4462], ["C", 0.0, 0.8333, 0.4462], ["C", 0.0, 0.3333, 0.4462], ["Si", 0.1667, 0.6667, 0.4075], ["Si", 0.3333, 0.0, 0.4075], ["Si", 0.1667, 0.1667, 0.4075], ["Si", 0.3333, 0.5, 0.4075], ["Si", 0.5, 0.8333, 0.4075], ["Si", 0.5, 0.3333, 0.4075], ["Si", 0.6667, 0.6667, 0.4075], ["Si", 0.8333, 0.0, 0.4075], ["Si", 0.6667, 0.1667, 0.4075], ["Si", 0.8333, 0.5, 0.4075], ["Si", 0.0, 0.8333, 0.4075], ["Si", 0.0, 0.3333, 0.4075], ["C", 1.0, 0.5, 0.3947], ["C", 0.1667, 0.8333, 0.3947], ["C", 0.0, 0.0, 0.3947], ["C", 0.1667, 0.3333, 0.3947], ["C", 0.3333, 0.6667, 0.3947], ["C", 0.3333, 0.1667, 0.3947], ["C", 0.5, 0.5, 0.3947], ["C", 0.6667, 0.8333, 0.3947], ["C", 0.5, 1.0, 0.3947], ["C", 0.6667, 0.3333, 0.3947], ["C", 0.8333, 0.6667, 0.3947], ["C", 0.8333, 0.1667, 0.3947], ["Si", 1.0, 0.5, 0.3558], ["Si", 0.1667, 0.8333, 0.3558], ["Si", 0.0, 0.0, 0.3558], ["Si", 0.1667, 0.3333, 0.3558], ["Si", 0.3333, 0.6667, 0.3558], ["Si", 0.3333, 0.1667, 0.3558], ["Si", 0.5, 0.5, 0.3558], ["Si", 0.6667, 0.8333, 0.3558], ["Si", 0.5, 1.0, 0.3558], ["Si", 0.6667, 0.3333, 0.3558], ["Si", 0.8333, 0.6667, 0.3558], ["Si", 0.8333, 0.1667, 0.3558], ["C", 0.1667, 0.6667, 0.3429], ["C", 0.3333, 0.0, 0.3429], ["C", 0.1667, 0.1667, 0.3429], ["C", 0.3333, 0.5, 0.3429], ["C", 0.5, 0.8333, 0.3429], ["C", 0.5, 0.3333, 0.3429], ["C", 0.6667, 0.6667, 0.3429], ["C", 0.8333, 0.0, 0.3429], ["C", 0.6667, 0.1667, 0.3429], ["C", 0.8333, 0.5, 0.3429], ["C", 0.0, 0.8333, 0.3429], ["C", 0.0, 0.3333, 0.3429], ["H", 0.1667, 0.6667, 0.3209], ["H", 0.3333, 0.0, 0.3209], ["H", 0.1667, 0.1667, 0.3209], ["H", 0.3333, 0.5, 0.3209], ["H", 0.5, 0.8333, 0.3209], ["H", 0.5, 0.3333, 0.3209], ["H", 0.6667, 0.6667, 0.3209], ["H", 0.8333, 0.0, 0.3209], ["H", 0.6667, 0.1667, 0.3209], ["H", 0.8333, 0.5, 0.3209], ["H", 0.0, 0.8333, 0.3209], ["H", 0.0, 0.3333, 0.3209], ["Si", 0.9966, 0.4984, 0.9966], ["Si", 0.1673, 0.8344, 0.0014], ["Si", 0.0025, 0.9997, 0.9985], ["Si", 0.1693, 0.3345, 0.9968], ["Si", 0.3298, 0.6737, 0.0], ["Si", 0.3393, 0.1686, 0.0005], ["Si", 0.5008, 0.5008, 0.9991], ["Si", 0.664, 0.828, 0.0006], ["Si", 0.5032, 0.9997, 0.0114], ["Si", 0.665, 0.3306, 0.9989], ["Si", 0.8342, 0.667, 0.998], ["Si", 0.8325, 0.1593, 0.9978], ["C", 0.1623, 0.6651, 0.013], ["C", 0.3354, 0.0004, 0.0147], ["C", 0.1696, 0.168, 0.0116], ["C", 0.3333, 0.5037, 0.011], ["C", 0.5003, 0.8316, 0.0148], ["C", 0.5019, 0.3351, 0.013], ["C", 0.6676, 0.6645, 0.0128], ["C", 0.8334, 0.9966, 0.0122], ["C", 0.6707, 0.1674, 0.013], ["C", 0.8317, 0.4984, 0.0116], ["C", 1.0, 0.8334, 0.0125], ["C", 0.9995, 0.3306, 0.0105], ["Si", 0.1644, 0.6648, 0.0513], ["Si", 0.3325, 0.9999, 0.0533], ["Si", 0.167, 0.1677, 0.0508], ["Si", 0.3324, 0.5001, 0.0506], ["Si", 0.4998, 0.8316, 0.0533], ["Si", 0.5007, 0.335, 0.0514], ["Si", 0.6676, 0.6659, 0.0512], ["Si", 0.8344, 0.9996, 0.051], ["Si", 0.6692, 0.1685, 0.0526], ["Si", 0.8329, 0.5003, 0.0505], ["Si", 0.9988, 0.8324, 0.0512], ["Si", 0.0004, 0.3327, 0.0501], ["C", 0.1667, 0.5, 0.0645], ["C", 0.3333, 0.8333, 0.0645], ["C", 0.1667, 1.0, 0.0645], ["C", 0.3333, 0.3333, 0.0645], ["C", 0.5, 0.6667, 0.0645], ["C", 0.5, 0.1667, 0.0645], ["C", 0.6667, 0.5, 0.0645], ["C", 0.8333, 0.8333, 0.0645], ["C", 0.6667, 1.0, 0.0645], ["C", 0.8333, 0.3333, 0.0645], ["C", 0.0, 0.6667, 0.0645], ["C", 0.0, 0.1667, 0.0645], ["Si", 0.1667, 0.5, 0.1034], ["Si", 0.3333, 0.8333, 0.1034], ["Si", 0.1667, 1.0, 0.1034], ["Si", 0.3333, 0.3333, 0.1034], ["Si", 0.5, 0.6667, 0.1034], ["Si", 0.5, 0.1667, 0.1034], ["Si", 0.6667, 0.5, 0.1034], ["Si", 0.8333, 0.8333, 0.1034], ["Si", 0.6667, 1.0, 0.1034], ["Si", 0.8333, 0.3333, 0.1034], ["Si", 0.0, 0.6667, 0.1034], ["Si", 0.0, 0.1667, 0.1034], ["C", 0.1667, 0.6667, 0.1163], ["C", 0.3333, 0.0, 0.1163], ["C", 0.1667, 0.1667, 0.1163], ["C", 0.3333, 0.5, 0.1163], ["C", 0.5, 0.8333, 0.1163], ["C", 0.5, 0.3333, 0.1163], ["C", 0.6667, 0.6667, 0.1163], ["C", 0.8333, 0.0, 0.1163], ["C", 0.6667, 0.1667, 0.1163], ["C", 0.8333, 0.5, 0.1163], ["C", 0.0, 0.8333, 0.1163], ["C", 0.0, 0.3333, 0.1163], ["Si", 0.1667, 0.6667, 0.1551], ["Si", 0.3333, 0.0, 0.1551], ["Si", 0.1667, 0.1667, 0.1551], ["Si", 0.3333, 0.5, 0.1551], ["Si", 0.5, 0.8333, 0.1551], ["Si", 0.5, 0.3333, 0.1551], ["Si", 0.6667, 0.6667, 0.1551], ["Si", 0.8333, 0.0, 0.1551], ["Si", 0.6667, 0.1667, 0.1551], ["Si", 0.8333, 0.5, 0.1551], ["Si", 0.0, 0.8333, 0.1551], ["Si", 0.0, 0.3333, 0.1551], ["C", 1.0, 0.5, 0.1679], ["C", 0.1667, 0.8333, 0.1679], ["C", 0.0, 0.0, 0.1679], ["C", 0.1667, 0.3333, 0.1679], ["C", 0.3333, 0.6667, 0.1679], ["C", 0.3333, 0.1667, 0.1679], ["C", 0.5, 0.5, 0.1679], ["C", 0.6667, 0.8333, 0.1679], ["C", 0.5, 1.0, 0.1679], ["C", 0.6667, 0.3333, 0.1679], ["C", 0.8333, 0.6667, 0.1679], ["C", 0.8333, 0.1667, 0.1679], ["Si", 1.0, 0.5, 0.2068], ["Si", 0.1667, 0.8333, 0.2068], ["Si", 0.0, 0.0, 0.2068], ["Si", 0.1667, 0.3333, 0.2068], ["Si", 0.3333, 0.6667, 0.2068], ["Si", 0.3333, 0.1667, 0.2068], ["Si", 0.5, 0.5, 0.2068], ["Si", 0.6667, 0.8333, 0.2068], ["Si", 0.5, 1.0, 0.2068], ["Si", 0.6667, 0.3333, 0.2068], ["Si", 0.8333, 0.6667, 0.2068], ["Si", 0.8333, 0.1667, 0.2068], ["C", 0.1667, 0.6667, 0.2197], ["C", 0.3333, 0.0, 0.2197], ["C", 0.1667, 0.1667, 0.2197], ["C", 0.3333, 0.5, 0.2197], ["C", 0.5, 0.8333, 0.2197], ["C", 0.5, 0.3333, 0.2197], ["C", 0.6667, 0.6667, 0.2197], ["C", 0.8333, 0.0, 0.2197], ["C", 0.6667, 0.1667, 0.2197], ["C", 0.8333, 0.5, 0.2197], ["C", 0.0, 0.8333, 0.2197], ["C", 0.0, 0.3333, 0.2197], ["H", 0.1667, 0.6667, 0.2417], ["H", 0.3333, 0.0, 0.2417], ["H", 0.1667, 0.1667, 0.2417], ["H", 0.3333, 0.5, 0.2417], ["H", 0.5, 0.8333, 0.2417], ["H", 0.5, 0.3333, 0.2417], ["H", 0.6667, 0.6667, 0.2417], ["H", 0.8333, 0.0, 0.2417], ["H", 0.6667, 0.1667, 0.2417], ["H", 0.8333, 0.5, 0.2417], ["H", 0.0, 0.8333, 0.2417], ["H", 0.0, 0.3333, 0.2417], ["O", 0.8491, 0.1692, 0.5969], ["O", 0.263, 0.3406, 0.6483], ["Pr", 0.478, 0.6698, 0.7589], ["La", 0.0288, 0.5636, 0.8701], ["O", 0.9424, 0.5556, 0.707], ["O", 0.006, 0.0034, 0.9651], ["La", 0.6586, 0.6329, 0.8677], ["O", 0.0657, 0.98, 0.6535], ["O", 0.6552, 0.8636, 0.5949], ["O", 0.6344, 0.8112, 0.9681], ["O", 0.7772, 0.727, 0.7161], ["O", 0.5221, 0.7428, 0.8591], ["O", 0.8789, 0.2741, 0.6543], ["O", 0.531, 0.882, 0.9213], ["Pr", 0.4372, 0.9893, 0.95], ["Pr", 0.0428, 0.9235, 0.8718], ["Pr", 0.2162, 0.1629, 0.9336], ["Pr", 0.9375, 0.7284, 0.6807], ["O", 0.254, 0.4986, 0.7807], ["O", 0.7295, 0.8501, 0.7733], ["O", 0.5145, 0.4561, 0.758], ["La", 0.7185, 0.7442, 0.6262], ["Pr", 0.9493, 0.8597, 0.7937], ["O", 0.0788, 0.9182, 0.7111], ["Pr", 0.639, 0.0695, 0.6244], ["O", 0.8151, 0.1394, 0.9644], ["Pr", 0.9366, 0.3202, 0.706], ["O", 0.0584, 0.5246, 0.5948], ["N", 0.4913, 0.531, 0.6019], ["La", 0.893, 0.9723, 0.7293], ["La", 0.8875, 0.4814, 0.6295], ["O", 0.1935, 0.8648, 0.9688], ["N", 0.994, 0.5013, 0.9619], ["La", 0.9732, 0.3218, 0.9335], ["N", 0.5127, 0.1971, 0.7895], ["La", 0.0428, 0.5823, 0.7905], ["O", 0.0888, 0.7011, 0.6465], ["O", 0.8484, 0.669, 0.5972], ["La", 0.6576, 0.4731, 0.9353], ["O", 0.2956, 0.9759, 0.914], ["La", 0.4198, 0.2658, 0.863], ["N", 0.8418, 0.6096, 0.7833], ["Pr", 0.0315, 0.2763, 0.7868], ["Pr", 0.6738, 0.138, 0.7652], ["N", 0.0119, 0.0595, 0.9043], ["O", 0.8725, 0.3301, 0.8927], ["La", 0.0163, 0.1571, 0.6332], ["O", 0.6437, 0.6729, 0.9141], ["Pr", 0.7523, 0.5302, 0.7395], ["Pr", 0.2214, 0.8402, 0.7346], ["O", 0.7935, 0.1279, 0.8054], ["O", 0.8363, 0.6719, 0.9642], ["La", 0.4922, 0.3263, 0.6307], ["Pr", 0.2382, 0.1254, 0.6884], ["O", 0.4328, 0.3487, 0.9078], ["N", 0.1665, 0.8531, 0.7795], ["O", 0.0628, 0.0862, 0.7678], ["O", 0.5015, 0.4987, 0.9655], ["O", 0.6417, 0.9027, 0.6541], ["O", 0.3398, 0.7182, 0.9677], ["Pr", 0.3405, 0.1963, 0.7602], ["O", 0.413, 0.788, 0.7253], ["O", 0.7259, 0.5581, 0.6506], ["Pr", 0.6127, 0.4386, 0.8047], ["O", 0.3588, 0.156, 0.968], ["N", 0.6668, 0.3182, 0.6021], ["O", 0.1584, 0.3252, 0.5959], ["N", 0.2204, 0.7453, 0.8457], ["O", 0.3214, 0.1549, 0.5972], ["O", 0.4502, 0.7889, 0.7977], ["Pr", 0.0672, 0.7062, 0.9356], ["O", 0.842, 0.8311, 0.8392], ["Pr", 0.3431, 0.9523, 0.8144], ["O", 0.2368, 0.062, 0.8424], ["La", 0.8028, 0.9133, 0.9339], ["O", 0.2015, 0.6162, 0.9076], ["Pr", 0.4218, 0.6297, 0.9343], ["O", 0.6863, 0.4041, 0.8506], ["O", 0.1772, 0.3342, 0.9628], ["O", 0.7377, 0.0913, 0.7179], ["La", 0.5258, 0.9749, 0.6937], ["Pr", 0.6622, 0.8959, 0.8216], ["O", 0.9906, 0.9875, 0.5973], ["Pr", 0.3116, 0.5745, 0.8279], ["N", 0.3932, 0.0837, 0.7237], ["La", 0.2882, 0.5224, 0.6223], ["N", 0.8964, 0.3441, 0.7569], ["O", 0.9277, 0.6929, 0.8947], ["O", 0.0619, 0.1908, 0.7045], ["N", 0.4182, 0.0825, 0.6538], ["N", 0.0261, 0.424, 0.828], ["La", 0.4072, 0.8616, 0.8805], ["O", 0.4377, 0.949, 0.595], ["Pr", 0.224, 0.9317, 0.6258], ["Pr", 0.7798, 0.2507, 0.8477], ["O", 0.5594, 0.0306, 0.8473], ["O", 0.6531, 0.3058, 0.9658], ["N", 0.4549, 0.4622, 0.8373]]}, "definitions": "The barrier for holes is the channel's valence edge less the insulator's, and that for electrons is the insulator's conduction edge less the channel's. By our own rule, the glass's valence edge passes over one filled level for every 20 anions, which in oxides usually puts it 0.2 to 0.7 eV under the highest, and with nitrogen can put it further. Its conduction edge passes over up to as many empty levels that are spread over fewer than ten atoms.", "run_times": ["r²SCAN and HSE06 on the channel's crystal in our DFT code (8 atoms): 8 s on 16 vCPUs (Intel Xeon).", "melt, quench and vibrations of the glass with PET-MAD, 6 runs (90 atoms): 618 to 2,422 s each on 4 vCPUs (AMD EPYC, Intel Xeon).", "r²SCAN relaxation of the glass in our DFT code, 6 runs (90 atoms): 426 to 1,039 s each on 16 vCPUs (Intel Xeon).", "levels of the glass in our DFT code, once with HSE06 and twice with dielectric-dependent PBE0, 6 runs (90 atoms): 264 to 1,221 s each on 16 vCPUs (AMD EPYC, Intel Xeon).", "melt and quench of the insulator on the channel with PET-MAD, 10 runs (266 atoms): 526 to 1,478 s each on 16 vCPUs (AMD EPYC, Intel Xeon).", "r²SCAN relaxation of the stack in our DFT code, 10 runs (362 atoms): 321 to 857 s each on 16 vCPUs (AMD EPYC, Intel Xeon)."]}